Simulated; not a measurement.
{"formula": "Ni2MnSnO6", "space_group": "R3", "property": "magnetic ground state among collinear orders", "method": {"name": "r²SCAN+U (U = 2.4 eV on Ni and 1.7 eV on Mn)", "program": "dft", "known_error": "On oxides and halides with a U in our tests, it told rightly whether a magnet has a net moment or is an antiferromagnet in 158 of 184, missed measured ordered moments by 0.3 μB on average, and gave an order to 10 of 11 that really have none. Its competing phases and elements may have used any of our builds. Put on one zero, their energies agreed within 0.13 meV per atom in nine of ten, but about one magnetic run in fifty ended in another state."}, "notes": ["The moments are spins alone, and a site's is that within a sphere whose radius is about 0.4 of its atom's shortest bond.", "A label such as Ni1 counts that element's sites, in the structure's order.", "The values with spin–orbit coupling rest on a further run, with no atom moved and the spins started along c. All the others leave it out.", "In our tests on oxides, the gap in r²SCAN with a U missed measured ones by 0.5 eV on average, and was about as often too wide as too narrow."], "caution": "Some of these results are doubtful; see the notes after them.", "values": {"magnetic_order": "ferrimagnetic", "kind_of_order_is_decided_in_this_method": true, "net_moment_μB_per_formula_unit": 3.0, "magnetisation_T": 0.34, "site_moments_μB": {"Ni1": 1.67, "Ni2": -1.67, "Mn": 2.68, "O2": -0.03}, "with_spin_orbit": {"sizes_of_spin_moments_μB": {"Ni": 1.67, "Mn": 2.68}, "net_spin_moment_μB_per_formula_unit": 3.0}, "without_it_on_the_same_k_points": {"sizes_of_spin_moments_μB": {"Ni": 1.67, "Mn": 2.68}, "net_spin_moment_μB_per_formula_unit": 3.0}, "list_of_orders": [{"order": "the ground state's order (spins opposed in all of the Mn–Ni2 pairs at 2.76 Å, none of the Mn–Ni1 pairs at 2.98 Å and all of the Ni1–Ni2 pairs at 3.74 Å)", "energy_meV_per_magnetic_atom": -24}, {"order": "Mn opposed to Ni (spins opposed in all of the Mn–Ni2 pairs at 2.76 Å, all of the Mn–Ni1 pairs at 2.98 Å and none of the Ni1–Ni2 pairs at 3.74 Å)", "energy_meV_per_magnetic_atom": -18.9}, {"order": "spins opposed in all of the Mn–Ni2 pairs at 2.76 Å, 2/3 of the Mn–Ni1 pairs at 2.98 Å and 1/3 of the Ni1–Ni2 pairs at 3.74 Å", "energy_meV_per_magnetic_atom": -17.5}, {"order": "parallel spins", "energy_meV_per_magnetic_atom": 0}]}, "structure": {"cell": {"a": 5.086, "c": 13.675}, "sites": [["Ni", "3a", 0, 0, 0], ["Ni", "3a", 0, 0, 0.4973], ["Mn", "3a", 0, 0, 0.699], ["Sn", "3a", 0, 0, 0.204], ["O", "9b", 0.0331, 0.6931, 0.7674], ["O", "9b", 0.0436, 0.3721, 0.2722]], "relaxed_in": "r²SCAN+U (U = 2.4 eV on Ni and 1.7 eV on Mn)", "starting_structure": "a calculated one from the Alexandria database"}, "ground_state": {"method": "r²SCAN+U", "program": "dft", "energy_above_hull_meV_per_atom": 64}, "notes_on_the_results": {"notes": ["By their coarse meshes of k-points, the list's energies can be several meV off.", "Spins are opposed in all of the Mn–Ni2 pairs at 2.76 Å and in none of the Mn–Ni1 pairs at 2.97 Å.", "This is the lowest state found from 17 collinear starts. The list's distances and energies, per Ni or Mn atom, are from rougher runs with fewer k-points, on the structure relaxed from parallel spins. With the two compared states relaxed and with the full k-points, this state lies 25 meV per Ni or Mn atom below parallel spins. The list leaves out further states, from −17.3 up."]}}